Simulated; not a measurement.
{"material": "AuSn₄", "family": "compounds of solder joints and wire bonds", "design": {"compound": "AuSn4", "pad": "Au", "solder": "Sn"}, "formula": "AuSn4", "started_from": "a measured structure of the plain compound (Journal of the Less Common Metals, 1984; Crystallography Open Database 1510307)", "space_group_of_that_start": "Aea2", "method": "r²SCAN, at 0 K, with the cell and atoms relaxed and without spin–orbit coupling", "check_against_measurements": {"summary": "For plain compounds the change of volume passed its check against diffraction, where differences between two missed by 1.6 percentage points (root mean square, 106 crystals), or 2.1 for those of Fe and Co (19). Differences in the heat missed calorimetry's by 11 kJ for each mole of atoms on 44 crystals, and by 9 on 8 of Fe and Co. Young's modulus was compared with measurements on 15, one of them calculated in another structure, while Fe₃Al, tried later, gave no value. The energy above rivals is unchecked.", "properties": {"change of volume": {"bar": "met", "least_change_taken_as_resolved": "2.2 percentage points"}, "heat of reaction": {"bar": "missed, with an error in a change of 11 kJ for each mole of atoms, against a bar of 8 and 27 for predicting no change", "least_change_taken_as_resolved": "11.1 kJ/mol of atoms"}, "Young's modulus": {"bar": "missed, with an error in a ratio of a factor of 1.33, against a bar of 1.22 and 1.58 for predicting no change", "least_change_taken_as_resolved": "34%"}}}, "warnings": "The compound is in the lowest of the ordered structures that were tried, which isn't always the one that is known, and it may form only when hot or under pressure. Most measured compounds of Cu, Ni, Fe and Co give out more heat than is calculated, so a positive heat needn't mean that one doesn't form. The rivals are the elements and a list of binary compounds, calculated in the same way, with no solid solutions or ternary compounds. Phonons aren't tested.", "volume_change_on_forming_from_the_solid_elements_percent": -0.19, "heat_of_formation_kJ_per_mole_of_atoms": -6.92, "energy_above_its_rivals_kJ_per_mole_of_atoms": 3.0, "rivals_lowest_mixture_by_shares_of_the_atoms": {"Sn": 0.4, "AuSn2": 0.6}, "largest_move_of_an_atom_on_relaxing_angstrom": 0.1, "largest_strain_of_the_cells_shape_percent": 1.4, "passes_the_test_of_stability": true, "test_of_stability": "On relaxing, no atom moves by over 0.6 Å and the cell's shape strains by at most 12%. The crystal also lies at most 5 kJ for each mole of atoms above its rivals, or, if the compound without additives already lies above its own rivals, at most 5 kJ more than that.", "volume_cubic_angstrom_per_atom": 25.509, "density_g_per_cm3": 8.746, "structure_before_relaxing": {"cell_angstrom": [[6.512, 0.0, 0.0], [0.0, 3.258, 5.8535], [0.0, -3.258, 5.8535]], "symbols": ["Au", "Au", "Sn", "Sn", "Sn", "Sn", "Sn", "Sn", "Sn", "Sn"], "fractional_positions": [[0.0, 0.0, -0.0], [0.5, 0.5, 0.5], [0.1639, 0.5397, 0.2187], [0.8361, 0.2187, 0.5397], [0.3361, 0.0397, 0.7187], [0.6639, 0.7187, 0.0397], [0.1688, 0.4767, 0.8051], [0.8312, 0.8051, 0.4767], [0.3312, 0.9767, 0.3051], [0.6688, 0.3051, 0.9767]]}, "structure_after_relaxing": {"cell_angstrom": [[6.5255, 0.0, -0.0], [0.0, 3.2636, 5.9889], [0.0, -3.2636, 5.9889]], "symbols": ["Au", "Au", "Sn", "Sn", "Sn", "Sn", "Sn", "Sn", "Sn", "Sn"], "fractional_positions": [[0.0, 0.00803, 0.00803], [0.5, 0.50803, 0.50803], [0.16608, 0.54354, 0.21034], [0.83392, 0.21034, 0.54354], [0.33392, 0.04354, 0.71034], [0.66608, 0.71034, 0.04354], [0.16608, 0.47253, 0.80576], [0.83392, 0.80576, 0.47253], [0.33392, 0.97253, 0.30576], [0.66608, 0.30576, 0.97253]]}, "hill_moduli_GPa": {"young": 40.3, "bulk": 60.8, "shear": 14.5}, "elastic_constants_in_the_relaxed_structures_axes_GPa": [[100.1, 41.9, 42.5, 0.0, 0.0, 0.0], [41.9, 94.8, 50.8, 0.0, 0.0, 0.0], [42.5, 50.8, 83.2, 0.0, 0.0, 0.0], [0.0, 0.0, 0.0, 8.7, 0.0, -0.0], [0.0, 0.0, 0.0, 0.0, 4.2, 0.0], [0.0, 0.0, 0.0, -0.0, 0.0, 32.0]], "elasticity": "Voigt order xx, yy, zz, yz, xz, xy, with engineering shears, from stresses under strains of about 1% with the atoms relaxed. The moduli are Hill's means for random grains.", "run_times": ["r²SCAN relaxation of the cell, 2 runs (10 atoms): 80 to 88 s each on 16 vCPUs (AMD EPYC, Intel Xeon).", "r²SCAN relaxation in a strained cell, 9 runs (10 atoms): 30 to 314 s each on 16 vCPUs (AMD EPYC, Intel Xeon).", "r²SCAN bands in the DFT code (10 atoms): 25 s on 16 vCPUs (Intel Xeon)."]}